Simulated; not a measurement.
{"formula": "SrPd2Si2", "space_group": "I4/mmm", "property": "relaxed structure and formation energy", "method": {"name": "r²SCAN", "program": "dft", "known_error": "On alloys and other crystals with few anions or none in our tests, it missed measured formation enthalpies by 0.05 eV per atom and volumes by 1.5% on average."}, "notes": ["A learned potential took the relaxation's first steps, and DFT finished it. No distortion of lower symmetry was looked for, except any that an order of spins or orbitals brings, so the crystal may be unstable against one.", "The hull is built from a list of measured and predicted phases of these elements, in the same method. Most of those were relaxed by a learned potential and then loosely by DFT, which in a few left the potential's cell as it was.", "In our tests the cohesive energies of 22 transition metals missed by 0.4 eV per atom on average, and a compound carries its elements' errors in proportion.", "The states at the Fermi level are averaged over about 0.1 eV.", "Our list of phases has no other structure of this formula, so none was compared."], "values": {"formation_energy_eV_per_atom": -0.763, "energy_above_hull_meV_per_atom": 0, "cohesive_energy_eV_per_atom": 4.63, "band_gap_eV": 0.0, "states_at_fermi_level_per_eV_per_atom": 0.54, "unenhanced_sommerfeld_coefficient_mJ_per_K2_per_mol_of_atoms": 1.28, "density_g_per_cm3": 6.4, "volume_Å3_per_atom": 18.51, "magnetic_order": "none", "dimensions_of_bonding": 3, "is_polar": false, "nearest_neighbours_Å": {"Pd–Si": 2.48, "Sr–Pd": 3.29}, "neighbours": {"Sr": "8 Pd at 3.29 Å and 8 Si at 3.30 Å [2 more Si at 3.71 Å]", "Pd": "4 Si at 2.48 Å, 4 Pd at 3.05 Å and 4 Sr at 3.29 Å", "Si": "4 Pd at 2.48 Å, 1 Si at 2.52 Å and 4 Sr at 3.30 Å [1 more Sr at 3.71 Å]"}, "lowest_mixture_of_other_formulas": [{"formula": "Sr2Pd5Si4", "space_group": "Cmce", "share_of_atoms": 0.733, "formation_energy_eV_per_atom": -0.78, "structure_is_by_analogy": true}, {"formula": "Sr2Pd3Si5", "space_group": "Ibam", "share_of_atoms": 0.167, "formation_energy_eV_per_atom": -0.656, "structure_is_from": "Alexandria"}, {"formula": "Sr2PdSi3", "space_group": "Fmmm", "share_of_atoms": 0.1, "formation_energy_eV_per_atom": -0.701, "structure_is_from": "Alexandria"}], "energy_above_that_mixture_meV_per_atom": -12}, "structure": {"cell": {"a": 4.314, "c": 9.947}, "sites": [["Sr", "2a", 0, 0, 0], ["Pd", "4d", 0, 0.5, 0.25], ["Si", "4e", 0, 0, 0.3732]], "relaxed_in": "r²SCAN", "before_relaxation": {"source": "a calculated one from the Materials Project", "space_group": "I4/mmm", "cell": {"a": 4.304, "c": 10}, "sites": [["Sr", "2a", 0, 0, 0], ["Pd", "4d", 0, 0.5, 0.25], ["Si", "4e", 0, 0, 0.3736]]}}, "notes_on_the_results": {"notes": ["The formation energy is relative to fcc Sr (ferromagnetic in r²SCAN, unlike the real metal; the moments lower it by about 8 meV per atom), fcc Pd (ferromagnetic in r²SCAN, unlike the real metal; the moments lower it by about 10 meV per atom) and diamond Si.", "The relaxed crystal is itself among the listed phases, one from the Materials Project, and the Materials Project or the COD lists a sample in its space group.", "No lower state came from starting with parallel or opposed spins."]}, "run_times": {"relaxation_and_ground_state": ["r²SCAN single point, 13 runs: from 2 s (5 atoms, 400 k-points, light settings) to 55 s (10 atoms, 216 k-points, spin-polarised, light settings) on 4 vCPUs, summing to 3.7 min.", "r²SCAN relaxation (5 atoms, 400 k-points, 4 steps): 4 s on one H100 GPU.", "r²SCAN single point with band energies (5 atoms, 512 k-points, bands at 199 k-points): 9 s on 4 vCPUs (Intel Xeon 6975P-C).", "Together these used 15 vCPU-minutes and 4 s of an H100."]}}